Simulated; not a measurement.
{"formula": "KGd(CO3)F2", "space_group": "Fddd", "property": "lattice thermal conductivity", "of": {"temperature_K": 300}, "method": {"name": "the phonons' Boltzmann equation by relaxation times, with three-phonon and isotope scattering but none by spins, and wave-like tunnelling between branches, on forces from r²SCAN", "program": "The DFT code and phono3py 4.13, with our own scripts for the force constants", "known_error": "In our tests near 300 K, some in PBEsol, crystals that were too anharmonic for this method or had imaginary modes came out at 0.3 to 4 times the measured value."}, "notes": ["The forces are those of the ferromagnetic state that was calculated, at 0 K. Heat that the spins carry is left out, and so is their scattering of phonons. That scattering would lower the lattice's part, above all where the spins are disordered. In our test at 300 K, MnF₂, MnO and MnTe, and NiO and Fe₂O₃ with a U, came out at 0.7 to 1.4 times their measured conductivities, but Cr₂O₃ at 3.4 times.", "Wavevectors q are in the reciprocal axes of the conventional cell.", "The remaining notes are on the crystal's structure and ground state.", "The gap in r²SCAN is typically 20 to 30% too narrow, by our tests.", "r²SCAN can choose the wrong magnetic order, or give one to a crystal that really has none."], "caution": "Some of these results are doubtful; see the notes after them.", "values": {"conductivity_W_per_m_K": null}, "structure": {"origin_choice": 2, "cell": {"a": 6.992, "b": 11.133, "c": 21.879}, "sites": [["K", "16g", 0.125, 0.125, 0.0428], ["Gd", "16f", 0.125, 0.4423, 0.125], ["C", "16g", 0.125, 0.125, 0.503], ["O", "16g", 0.125, 0.125, 0.5625], ["O", "32h", 0.035, 0.3755, 0.0255], ["F", "32h", 0.0605, 0.0197, 0.8909]], "relaxed_in": "r²SCAN", "starting_structure": "a measured one from the Crystallography Open Database"}, "ground_state": {"method": "r²SCAN", "program": "dft", "energy_above_hull_meV_per_atom": 0, "magnetic_order": "ferromagnetic", "kind_of_order_is_decided_in_this_method": false}, "notes_on_the_results": {"notes": ["The conductivity isn't settled, since the fitted force constants give imaginary phonons, among them one of 16i cm⁻¹ at q = (0, 1/3, 0) (in the Brillouin zone of Fddd), with 37% of its kinetic energy on Gd, 37% on F, 13% on O and 11% on K, so the crystal may be unstable at 0 K in this method, though the error from the fit or the k-points can be as large in a soft mode.", "With the imaginary modes simply left out, phono3py gives 0.83 W/(m K) at 300 K, as a mean over directions, with principal values from 0.60 to 1.1. That is by relaxation times and tunnelling, and without four-phonon scattering. It may be far off, and counts as no value. In our test in DFT, five real crystals with modes of up to 110i cm⁻¹ came out at 0.3 to 1.9 times their measured conductivities.", "Its harmonic spectrum, by frozen waves, leaves it unsettled whether any mode is imaginary. The lowest came out at 5i cm⁻¹ at q = (0, 2/5, 0).", "The remaining notes are on the crystal's structure and ground state.", "The magnetic order is undecided, since the lowest states are too close to rank with confidence.", "The gap depends on the order: in r²SCAN and on the same k-points, another state, with opposed spins and no net moment, has a gap that is 0.11 eV wider."]}, "run_times": {"this_property": ["Drawing of randomly displaced supercells: 3 s on 4 vCPUs (AMD EPYC).", "r²SCAN single point, 50 runs (spin-polarised): from 18 s (96 atoms, 2 k-points) to 2.5 min (160 atoms, 6 k-points) on 16 vCPUs (AMD EPYC), summing to 42 min.", "PBEsol single point (32 atoms, 24 k-points, spin-polarised): 27 s on 4 vCPUs (AMD EPYC).", "PBEsol single point (32 atoms, 96 k-points, spin-polarised): 26 s on 16 vCPUs (AMD EPYC).", "PBEsol relaxation (32 atoms, 24 k-points, spin-polarised, 6 steps): 16 s on 16 vCPUs (AMD EPYC).", "PBEsol single point with band energies, 2 runs (32 atoms, 96 k-points, spin-polarised): 23 s (bands at 19 k-points) and 31 s (bands at 55 k-points) on 16 vCPUs (AMD EPYC).", "PBEsol DFPT permittivity and Born charges with their ground state (32 atoms, 24 k-points, further k-points of its own for the field's response, spin-polarised): 47 s on 16 vCPUs (AMD EPYC).", "phono3py, harmonic phonons, after a fit of force constants to given forces (32 atoms, 180 q-points): 2.8 min on 16 vCPUs (AMD EPYC).", "phono3py, phonon Boltzmann transport by relaxation times with three-phonon scattering, after a fit of force constants to given forces (32 atoms, 180 q-points): 7.4 min on 16 vCPUs (AMD EPYC).", "Together these used 15 vCPU-hours."]}}